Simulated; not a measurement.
{"formula": "Ag4Au8In", "space_group": "Pmm2", "property": "plasma frequency and Fermi velocity", "method": {"name": "r²SCAN", "program": "The DFT code and BoltzTraP2 26.3.1", "known_error": "In our tests on 28 metals, its plasma frequencies missed the measured ones by 13% in the median and were mostly too high, most of all in the magnets Fe and FeSn, at 1.7 and 2.6 times the measured."}, "notes": ["BoltzTraP2 interpolated the bands from 2668 irreducible k-points. The sums over the Fermi surface are at 300 K, without spin–orbit coupling. The plasma frequency is Drude's, unscreened. All electrons are taken to have one mean free path λ, which isn't calculated. Correlations that make electrons heavier are left out."], "values": {"plasma_frequency_eV": 6.52, "rms_fermi_velocity_1e5_m_per_s": 10.5, "resistivity_times_mean_free_path_1e-16_ohm_m2": 12.6, "lowest_plasma_frequency_eV": 5.58, "highest_plasma_frequency_eV": 7.4, "resistivity_times_mean_free_path_along_best_axis_1e-16_ohm_m2": 9.46, "resistivity_times_mean_free_path_along_worst_axis_1e-16_ohm_m2": 16.9}, "structure": {"cell": {"a": 2.897, "b": 4.711, "c": 17.735}, "sites": [["Ag", "1a", 0, 0, 0], ["Ag", "1b", 0, 0.5, 0.1912], ["Ag", "1c", 0.5, 0, 0.4284], ["Ag", "1d", 0.5, 0.5, 0.6309], ["Au", "1a", 0, 0, 0.2856], ["Au", "1a", 0, 0, 0.5701], ["Au", "1b", 0, 0.5, 0.4807], ["Au", "1b", 0, 0.5, 0.9023], ["Au", "1c", 0.5, 0, 0.1421], ["Au", "1c", 0.5, 0, 0.8585], ["Au", "1d", 0.5, 0.5, 0.0485], ["Au", "1d", 0.5, 0.5, 0.3349], ["In", "1a", 0, 0, 0.7236]], "relaxed_in": "r²SCAN", "starting_structure": "a calculated one from the Alexandria database"}, "ground_state": {"method": "r²SCAN", "program": "dft", "energy_above_hull_meV_per_atom": 66, "magnetic_order": "none"}, "notes_on_the_results": {"notes": ["The plasma frequency is 7.40 eV along a, 6.45 along b and 5.58 along c, with a root mean square of 6.52. On their own k-mesh, these sums have 0.28 states per eV and atom at the Fermi level.", "The resistivity times λ is 9.46 × 10⁻¹⁶ Ω m² along a, 13.5 along b and 16.9 along c, with a harmonic mean of 12.6."]}, "run_times": {"this_property": ["r²SCAN single point with band energies, 14 runs (13 atoms, 196 k-points): from 24 s (bands at 72 k-points) to 2.2 min (bands at 533 k-points) on 16 vCPUs, summing to 17 min.", "BoltzTraP2, band interpolation and Boltzmann transport, 5 runs (13 atoms): from 15 s (11 bands, 72 irreducible k-points) to 57 s (12 bands, 2,668 irreducible k-points) on 4 vCPUs (Intel Xeon), summing to 2.2 min.", "Together these used 4.7 vCPU-hours."]}}